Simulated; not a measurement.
{"material": "amorphous SiO₂/largely crystalline HfO₂ with an oxide layer of 75% Pm and 25% W", "family": "dipole layers between amorphous silica and largely crystalline hafnia", "design": {"dopant": "W", "codopant": "Pm", "share": 75}, "added_cations_1e14_per_cm2": {"Pm": 5.44, "W": 1.81}, "method": "Learned potentials made this structure. NEP89 quenched the two films, and PET-MAD relaxed them, and then, with every mass set to 25 u, melted the middle of the stack at 5000 K, held it at 3200 K for 4.5 ps, cooled it to 1400 K in 9 ps and then to 100 K, and relaxed it. r²SCAN in our DFT code at 500 eV (PAW, Γ point, dipole correction) then relaxed it for up to 12 steps, towards 0.12 eV/Å. Atoms tagged 0 stayed where the potentials put them, and those tagged 2 moved as one body. The undoped stacks' and crystalline oxides' values were calculated beforehand in our DFT code, with the same PAW files. A threshold shift is the vacuum step of a blank, which is the same stack with a layer of HfO₂, less this stack's. The learned potential is poor for open 4f shells, so it melted La in place of Pm, and only the DFT relaxation tells the two apart. There Pm is trivalent, with its 4f electrons held in the core, so their levels are left out of the gap.", "check_against_measurements": "This method missed its check: for six elements, differences between mean shifts were 0.32 V off, where 0.25 was allowed and predicting no change gives 0.44. That supports a large change's direction, and not its size. The other quantities are unchecked. No measured shift was compared for Pm. No measured shift was compared for W.", "limits": "There is no silicon channel, gate metal or fixed charge, and the layer was put at the interface by hand. The potentials have no explicit long-range electrostatics. PET-MAD's energies favour large dipoles more than r²SCAN's do, so it probably exaggerates differences between layers. The slab's free faces can set its gap. The melt's height is fixed by an assumed volume for each oxide, which the added thickness mostly repeats.", "note": "This is one small glass. Its step scatters from glass to glass by 0.6 to 1.2 V, depending on the layer, so only the mean of many is a prediction. A state's shares are as our DFT code divides it among the atoms, and another division would give other shares.", "caution": "Some of these results are doubtful; see the notes after them.", "zero_of_the_shifts": "The blank only adds HfO₂ to HfO₂, which should shift nothing, yet its vacuum step lies 0.26 ± 0.05 V from that of the stack with no layer, for an unknown cause. So the zero of these shifts is unsure by about that much, and those from the blank were mostly more negative than the measured ones.", "threshold_shift_of_all_cells_V": {"mean": -0.418, "standard_error": 0.075, "cells": 128, "mean_from_the_stack_with_no_layer": -0.153}, "r2SCAN": {"vacuum_step_hafnia_less_silica_eV": 0.011, "slab_gap_eV": 3.038, "highest_filled_state_shares": {"Si": 0.0, "O": 0.95, "Hf": 0.05, "Pm": 0.0, "W": 0.0}, "lowest_empty_state_shares": {"Si": 0.0, "O": 0.39, "Hf": 0.01, "Pm": 0.05, "W": 0.54}, "threshold_shift_V": -1.616, "largest_force_left_eV_per_angstrom": 0.087, "dopants": {"Pm": {"effective_coordination_number": 5.88, "oxygen_bond_angstrom": 2.382, "share_of_its_oxygens_on_Si": 0.41, "share_of_its_oxygens_on_Hf": 0.48}, "W": {"effective_coordination_number": 4.35, "oxygen_bond_angstrom": 1.81, "share_of_its_oxygens_on_Si": 0.0, "share_of_its_oxygens_on_Hf": 0.33}}, "Si_O_Si_bridges": 41, "oxygens_on_one_Si": 14, "O_O_bonds": 0}, "structure_from_the_learned_potentials": {"cell_angstrom": [10.5, 10.5, 30.0], "elements": "Si Si O O Si O O Si O Si Si Si O O O O Si Si O O O O Si O O O O O Si O Si O O O O O Si O Si O Si O O O O O O O O O Si O Si Si Si Si O Si O O O O O Si Si O O O O O O Si O Hf O Hf O O O O O O O O O Hf O Hf Hf O O O O O O Hf Hf O Hf Hf O O O O O O Hf Hf O Hf Hf Hf O O Hf O Hf O O Hf O Hf O O Hf Hf O Hf O O O O O O Hf O O O O Hf O Hf O O Pm O O O O O O Pm O W O O W Pm O O O Pm O O Pm Pm O", "tags": "01100001000110100010110101011010010101101011100000010111000111101101010122212111112121121221121211112112222111212221222222221211222111221122111111111111111111111111111", "positions_angstrom": [[4.136, 7.156, 6.456], [3.927, 1.41, 13.077], [6.477, 3.446, 13.47], [8.192, 3.64, 8.774], [0.783, 10.255, 6.108], [3.46, 0.611, 9.14], [5.888, 6.121, 8.674], [3.886, 6.509, 11.686], [10.328, 5.417, 8.053], [1.398, 2.364, 6.601], [1.23, 7.497, 6.027], [6.526, 7.052, 13.233], [8.605, 4.95, 11.02], [1.045, 3.868, 6.177], [2.623, 2.944, 10.04], [9.166, 0.664, 8.973], [3.33, 0.616, 7.532], [4.938, 7.411, 9.071], [5.075, 6.291, 12.781], [4.761, 0.127, 6.993], [5.164, 3.214, 10.941], [6.874, 6.26, 14.616], [5.347, 4.935, 7.652], [3.06, 1.022, 11.714], [4.253, 4.158, 8.562], [5.08, 9.863, 16.344], [7.31, 9.97, 7.209], [1.343, 6.782, 10.049], [8.932, 6.521, 11.191], [4.71, 5.647, 6.337], [8.534, 3.5, 10.349], [0.608, 2.029, 7.982], [0.932, 1.259, 5.472], [1.045, 0.836, 10.228], [3.703, 7.352, 8.015], [3.497, 5.158, 10.951], [5.804, 9.42, 7.277], [7.564, 2.525, 11.205], [7.508, 1.314, 19.29], [8.168, 1.87, 6.827], [10.41, 1.604, 9.356], [9.794, 10.191, 6.704], [3.693, 0.616, 18.571], [5.528, 1.242, 12.658], [1.025, 9.008, 11.614], [0.265, 6.257, 5.584], [1.03, 7.616, 7.656], [5.348, 8.243, 6.209], [2.071, 10.156, 7.126], [5.714, 8.797, 8.781], [7.937, 3.423, 7.201], [9.992, 2.797, 10.336], [8.584, 0.428, 7.451], [2.593, 1.358, 10.243], [3.944, 3.869, 10.121], [1.126, 7.436, 11.549], [6.418, 3.913, 7.024], [10.377, 4.962, 6.49], [2.784, 7.264, 5.599], [4.46, 7.537, 10.595], [7.614, 7.098, 11.997], [8.78, 2.997, 15.552], [7.075, 1.793, 17.758], [0.256, 6.779, 8.821], [6.204, 2.663, 12.101], [3.29, 0.193, 13.924], [2.973, 2.084, 6.903], [9.357, 7.146, 9.7], [0.846, 8.879, 5.257], [10.493, 5.048, 15.147], [8.918, 4.305, 6.246], [4.027, 0.482, 16.975], [3.714, 0.217, 24.679], [10.334, 7.214, 23.216], [6.2, 1.965, 22.916], [9.024, 5.512, 20.495], [6.198, 5.464, 22.923], [5.015, 7.081, 21.056], [4.205, 3.148, 18.679], [7.814, 7.396, 20.462], [4.919, 5.563, 18.84], [10.203, 8.774, 18.917], [0.949, 8.963, 22.923], [7.018, 7.282, 17.428], [0.947, 5.465, 22.929], [1.014, 7.186, 19.397], [7.657, 10.242, 19.662], [2.421, 1.966, 24.308], [6.278, 7.025, 19.277], [8.963, 3.714, 24.684], [8.924, 1.97, 22.72], [10.213, 10.173, 16.685], [7.368, 5.058, 19.337], [3.676, 1.972, 22.724], [8.865, 7.741, 15.415], [10.334, 3.715, 23.213], [4.072, 1.947, 20.399], [2.317, 5.473, 19.013], [3.673, 5.491, 20.611], [0.146, 2.005, 20.432], [6.199, 8.964, 22.92], [2.552, 10.338, 16.513], [10.19, 3.918, 21.059], [3.675, 8.963, 22.727], [3.712, 3.714, 24.682], [8.921, 5.464, 22.727], [2.42, 5.463, 24.312], [3.735, 8.85, 20.544], [4.585, 8.136, 18.792], [9.04, 9.063, 20.52], [2.42, 8.963, 24.311], [1.266, 10.06, 18.094], [8.963, 0.217, 24.674], [8.961, 7.214, 24.686], [7.669, 8.963, 24.308], [10.228, 7.186, 21.064], [10.337, 0.215, 23.207], [6.522, 3.713, 24.733], [3.672, 5.464, 22.726], [7.671, 1.966, 24.304], [3.711, 7.214, 24.681], [5.087, 0.215, 23.209], [6.524, 0.216, 24.734], [1.272, 3.713, 24.74], [3.534, 6.554, 17.531], [7.669, 5.463, 24.311], [8.844, 2.157, 19.582], [6.083, 3.626, 18.502], [1.274, 0.216, 24.734], [1.271, 7.217, 24.743], [6.521, 7.215, 24.736], [10.235, 0.156, 21.108], [4.63, 0.095, 21.081], [4.527, 7.237, 15.892], [5.083, 3.714, 23.208], [8.923, 8.961, 22.725], [4.701, 3.809, 21.127], [2.476, 7.132, 20.858], [0.949, 1.966, 22.92], [5.084, 7.212, 23.21], [2.152, 2.581, 20.289], [6.378, 8.36, 15.821], [6.418, 4.163, 16.597], [0.725, 1.369, 18.578], [8.453, 5.574, 16.498], [6.24, 2.088, 19.986], [4.471, 1.863, 16.251], [2.527, 7.049, 12.424], [3.148, 4.951, 16.437], [3.649, 2.894, 13.566], [10.03, 5.837, 18.793], [2.159, 3.268, 17.795], [0.668, 9.049, 14.468], [10.386, 3.303, 14.82], [1.989, 9.31, 19.798], [9.191, 0.136, 13.915], [9.496, 9.432, 15.255], [2.99, 8.71, 14.841], [10.259, 6.73, 12.123], [7.661, 9.946, 15.848], [0.025, 2.742, 13.144], [0.779, 0.373, 12.82], [6.091, 8.51, 13.783], [1.113, 2.434, 15.743], [6.775, 1.597, 15.482], [4.802, 4.553, 14.814], [1.923, 7.765, 17.545]]}, "structure_after_r2SCAN": {"cell_angstrom": [10.5, 10.5, 30.0], "elements": "Si Si O O Si O O Si O Si Si Si O O O O Si Si O O O O Si O O O O O Si O Si O O O O O Si O Si O Si O O O O O O O O O Si O Si Si Si Si O Si O O O O O Si Si O O O O O O Si O Hf O Hf O O O O O O O O O Hf O Hf Hf O O O O O O Hf Hf O Hf Hf O O O O O O Hf Hf O Hf Hf Hf O O Hf O Hf O O Hf O Hf O O Hf Hf O Hf O O O O O O Hf O O O O Hf O Hf O O Pm O O O O O O Pm O W O O W Pm O O O Pm O O Pm Pm O", "tags": "01100001000110100010110101011010010101101011100000010111000111101101010122212111112121121221121211112112222111212221222222221211222111221122111111111111111111111111111", "positions_angstrom": [[4.136, 7.156, 6.456], [4.039, 1.212, 13.09], [6.634, 3.162, 13.429], [8.192, 3.64, 8.774], [0.783, 10.255, 6.108], [3.46, 0.611, 9.14], [5.888, 6.121, 8.674], [3.886, 6.46, 11.673], [10.328, 5.417, 8.053], [1.398, 2.364, 6.601], [1.23, 7.497, 6.027], [6.596, 6.907, 13.067], [8.635, 4.887, 11.02], [1.045, 3.868, 6.177], [2.639, 2.908, 10.044], [9.166, 0.664, 8.973], [3.33, 0.616, 7.532], [4.938, 7.411, 9.071], [5.114, 6.168, 12.712], [4.761, 0.127, 6.993], [5.191, 3.179, 10.944], [7.104, 5.967, 14.29], [5.347, 4.935, 7.652], [3.069, 0.987, 11.738], [4.253, 4.158, 8.562], [5.121, 9.369, 16.275], [7.31, 9.97, 7.209], [1.344, 6.724, 10.035], [8.951, 6.468, 11.119], [4.71, 5.647, 6.337], [8.56, 3.449, 10.329], [0.608, 2.029, 7.982], [0.932, 1.259, 5.472], [1.054, 0.792, 10.243], [3.703, 7.352, 8.015], [3.494, 5.115, 10.935], [5.804, 9.42, 7.277], [7.586, 2.417, 11.102], [8.031, 1.114, 19.094], [8.168, 1.87, 6.827], [10.434, 1.574, 9.369], [9.794, 10.191, 6.704], [4.324, 0.339, 18.508], [5.573, 1.045, 12.479], [1.003, 8.942, 11.545], [0.265, 6.257, 5.584], [1.03, 7.616, 7.656], [5.348, 8.243, 6.209], [2.071, 10.156, 7.126], [5.714, 8.797, 8.781], [7.937, 3.423, 7.201], [10.032, 2.791, 10.321], [8.584, 0.428, 7.451], [2.593, 1.328, 10.272], [3.962, 3.826, 10.123], [1.133, 7.377, 11.539], [6.418, 3.913, 7.024], [10.377, 4.962, 6.49], [2.784, 7.264, 5.599], [4.454, 7.51, 10.595], [7.584, 7.059, 11.78], [9.137, 3.072, 15.263], [7.692, 1.689, 17.571], [0.256, 6.779, 8.821], [6.242, 2.487, 12.025], [3.368, -0.064, 13.837], [2.973, 2.084, 6.903], [9.358, 7.138, 9.657], [0.846, 8.879, 5.257], [10.859, 5.061, 14.856], [8.918, 4.305, 6.246], [4.428, 0.23, 16.903], [4.224, -0.05, 24.532], [10.844, 6.948, 23.068], [6.71, 1.699, 22.768], [9.514, 5.251, 20.33], [6.708, 5.198, 22.775], [5.528, 6.811, 20.893], [4.643, 2.865, 18.48], [8.307, 7.144, 20.263], [5.376, 5.272, 18.682], [10.633, 8.484, 18.792], [1.459, 8.696, 22.776], [7.315, 6.944, 17.174], [1.457, 5.199, 22.781], [1.494, 6.949, 19.285], [8.177, 10.029, 19.443], [2.931, 1.699, 24.16], [6.762, 6.717, 19.106], [9.473, 3.447, 24.537], [9.434, 1.704, 22.572], [10.333, 10.012, 16.738], [7.822, 4.8, 19.194], [4.187, 1.705, 22.576], [8.948, 7.691, 15.207], [10.844, 3.448, 23.065], [4.58, 1.676, 20.235], [2.79, 5.252, 18.898], [4.174, 5.234, 20.487], [0.626, 1.762, 20.38], [6.709, 8.697, 22.773], [2.831, 10.318, 16.511], [10.703, 3.679, 20.931], [4.185, 8.696, 22.579], [4.222, 3.448, 24.534], [9.431, 5.197, 22.58], [2.93, 5.197, 24.165], [4.224, 8.603, 20.369], [5.041, 7.819, 18.634], [9.478, 8.822, 20.391], [2.93, 8.697, 24.163], [1.531, 9.874, 18.02], [9.473, -0.049, 24.527], [9.471, 6.948, 24.538], [8.179, 8.696, 24.161], [10.721, 6.935, 20.926], [10.847, -0.052, 23.06], [7.032, 3.447, 24.586], [4.182, 5.197, 22.578], [8.181, 1.699, 24.157], [4.222, 6.947, 24.533], [5.597, -0.051, 23.062], [7.034, -0.05, 24.586], [1.782, 3.446, 24.592], [3.988, 6.272, 17.378], [8.179, 5.197, 24.163], [9.344, 1.92, 19.52], [6.512, 3.402, 18.323], [1.784, -0.051, 24.586], [1.781, 6.95, 24.596], [7.031, 6.949, 24.589], [10.749, -0.131, 20.953], [5.137, -0.174, 20.949], [4.785, 6.88, 15.621], [5.593, 3.448, 23.061], [9.433, 8.694, 22.578], [5.22, 3.556, 20.952], [2.98, 6.906, 20.722], [1.459, 1.7, 22.773], [5.594, 6.946, 23.062], [2.654, 2.361, 20.175], [6.62, 8.175, 15.69], [6.74, 3.946, 16.356], [1.192, 1.2, 18.501], [8.618, 5.414, 15.929], [6.714, 1.837, 19.76], [5.079, 1.444, 16.067], [2.532, 6.995, 12.415], [3.568, 4.61, 16.385], [3.85, 2.687, 13.65], [10.576, 5.56, 18.707], [2.543, 3.131, 17.859], [0.834, 8.954, 14.507], [10.834, 3.288, 14.7], [2.483, 9.052, 19.568], [9.48, 0.242, 14.02], [9.653, 9.387, 15.238], [3.154, 8.534, 15.065], [10.25, 6.676, 12.088], [7.773, 9.86, 15.732], [0.617, 2.55, 13.11], [1.062, 0.168, 12.882], [6.268, 8.34, 13.703], [1.394, 2.529, 15.878], [7.253, 1.607, 15.341], [5.061, 4.385, 14.7], [2.392, 7.53, 17.282]]}, "notes_on_the_results": {"known_limit": "Where our DFT code holds a lanthanide's 4f shell in the core, it uses pslibrary's PAW files with an added f projector. That projector was set by agreement with VASP, so a repeat in VASP isn't wholly independent. "}, "run_times": ["melt and quench of 2 cells with the learned potential PET-MAD, 64 runs (167 atoms): 3,200 to 5,192 s each on 4 vCPUs (AMD EPYC, Intel Xeon).", "r²SCAN relaxation in our DFT code, 128 runs (167 atoms): 168 to 844 s each on 16 vCPUs (AMD EPYC, Intel Xeon).", "HSE06 single point in our DFT code, 4 runs (167 atoms): 476 to 1,114 s each on 16 vCPUs (AMD EPYC, Intel Xeon)."]}